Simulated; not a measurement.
{"formula": "KRu2O8", "space_group": "C2/m", "property": "orbital make-up of the electronic states", "method": {"name": "r²SCAN, with Löwdin's projections of the states", "program": "our DFT code", "known_error": "In our tests on 61 crystals, our DFT code and VASP agreed within 0.05 eV on a centre and 1 point on a share nine times in ten, but another choice of orbitals often changes a share by 10 to 60% of itself, and typically moves a centre by 0.1 eV, or by 0.3 for an early metal's d and 0.7 for a metal's p."}, "notes": ["Our DFT code projects the states on free atoms' orbitals, made orthogonal by Löwdin's method, and our own script averages over energy, so counts and shares are approximate.", "A shell's centre is the mean energy of the middle 80% of its filled states, over all its element's atoms, and its marks are the means around their 10% and 90% points. Its count includes its share of the bonds, so a formally empty shell has one too.", "What a shell has below the lowest energy that is counted, as in the 2s bands of N, O and F, is left out, so its count can be short.", "Energies are from the Fermi level, and states are counted down to −12 eV, or −17 for K 3p. A shell may have gaps between its marks, so its centre is a mean and needn't be a level. Weight in a distant band can pull a mark far out, and the centre too.", "Densities of states are of both spins, and are converged to about 5%, except beside narrow peaks and in dips. Those at the Fermi level are averaged over about 0.1 eV, so beside a steep edge they take in its tail.", "The empty d shell of K isn't projected on, though those of Ca, Sr and Ba are. So the other atoms' figures take in part of that weight, and can read up to about a fifth higher than they would beside one of those three.", "The rest of the states lies in shells that aren't named, such as most elements' outer s, or in no orbital, as between the atoms. Most metals' empty p shells aren't projected on, so their neighbours' counts and shares take in part of that weight.", "The remaining notes are on the crystal's structure and ground state.", "Without a U, r²SCAN can turn an insulating oxide or halide with moments into a metal.", "r²SCAN can give a metal moments that are too large, or that the real one lacks, and can choose the wrong order."], "structure": {"cell": {"a": 10.837, "b": 5.48, "c": 6.82, "beta": 112.43}, "sites": [["K", "2a", 0, 0, 0], ["Ru", "4i", 0.2108, 0, 0.6973], ["O", "4i", 0.1602, 0, 0.4269], ["O", "4i", 0.3804, 0, 0.812], ["O", "8j", 0.1485, 0.2484, 0.7774]], "relaxed_in": "r²SCAN", "starting_structure": "a calculated one from the Alexandria database"}, "values": {"filled_shells": {"K 3p": {"electrons_per_atom": 6.0, "centre_eV": -13.06, "lower_mark_eV": -13.1, "upper_mark_eV": -13.0}, "Ru 4d": {"electrons_per_atom": 5.1, "centre_eV": -7.35, "lower_mark_eV": -7.7, "upper_mark_eV": -6.3}, "O 2p": {"electrons_per_atom": 4.6, "centre_eV": -4.37, "lower_mark_eV": -7.5, "upper_mark_eV": -2.9}}, "states_at_the_fermi_level_per_eV_per_atom": 0.59, "mean_states_per_eV_per_atom_in_ranges_from_the_fermi_level": {"−1.5 to 0 eV": 0.059, "−0.3 to 0 eV": 0.29, "0 to 0.3 eV": 0.79, "0 to 1.5 eV": 0.43}, "shares_at_the_fermi_level_percent": {"O 2p": 60, "Ru 4d": 36, "the rest": 4}, "states_at_the_fermi_level_per_eV_per_atom_of_its_element": {"Ru 4d": 1.18, "O 2p": 0.49}}, "ground_state": {"method": "r²SCAN", "program": "our DFT code", "energy_above_hull_meV_per_atom": 57, "magnetic_order": "ferromagnetic"}, "notes_on_the_results": {"notes": ["Within 1.5 eV of the Fermi level the density of states, per eV and atom and averaged over about 0.1 eV, is highest (1.12) at +0.30 eV. It stays above half of that from −0.03 to +0.72 eV. Unaveraged, it is under 0.002, as in a gap or a very light band, from about −2.67 to −0.17 eV.", "The remaining notes are on the crystal's structure and ground state.", "The ground state's Fermi level lies about 0.2 eV above a gap of about 2.5 eV, with 1 electron between them for every 11 atoms."]}, "run_times": {"this_property": ["Our DFT code, r²SCAN single point with density of states (11 atoms, 384 k-points, 2,156-point k-mesh for the density of states, spin-polarised): 2.3 min on 16 vCPUs (Intel Xeon)."]}}